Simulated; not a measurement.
{"formula": "Sr2BiV3O11", "space_group": "P-1", "property": "point defect", "of": {"defect": "N on O's site", "site": ["O", "2i", 0.4734, 0.6596, 0.4055]}, "method": {"name": "r²SCAN supercell at one k-point, searched from several starting structures in PBEsol, relaxed in VASP, given its energies by single points in our DFT code, corrected for its size, and set against HSE06's band edges", "program": "VASP 6.6.1 for the supercells' structures, with our DFT code for their energies, our DFT code for the band edges and the permittivity, and pydefect 0.10.1 for the correction", "known_error": "Twenty-four acceptors' levels were 0.26 eV from measured ones on average, and mostly too deep; formation energies were 0.5 eV off for Schottky and Frenkel pairs, nearly all in halides, and a like calculation of neutral oxygen vacancies was 0.8 eV off. All those tests but the oxygen vacancies' had VASP's energies for the supercells, and not our DFT code's. The cells weren't relaxed again in our DFT code, which would usually change the energies only slightly."}, "notes": ["Only the nearest neighbours are listed, so longer bonds may be left out. In such a compound of Bi and V, HSE06's gap may be too wide as well as too narrow, and the levels' depths err with it. The edges' error also passes into the formation energies of charged states, and of those with a shallow or localised carrier."], "caution": "Some of these results are doubtful; see the notes after them.", "structure": {"cell": {"a": 6.984, "b": 7.009, "c": 10.225, "alpha": 98.87, "beta": 95.76, "gamma": 92.54}, "sites": [["Sr", "2i", 0.147, 0.2543, 0.4761], ["Sr", "2i", 0.1583, 0.6079, 0.8646], ["Bi", "2i", 0.3468, 0.076, 0.1406], ["V", "2i", 0.1392, 0.1114, 0.8351], ["V", "2i", 0.3423, 0.7634, 0.5391], ["V", "2i", 0.3683, 0.5769, 0.237], ["O", "2i", 0.0451, 0.0578, 0.2327], ["O", "2i", 0.084, 0.2584, 0.9726], ["O", "2i", 0.1634, 0.4655, 0.2633], ["O", "2i", 0.1861, 0.9139, 0.489], ["O", "2i", 0.2002, 0.2576, 0.7301], ["O", "2i", 0.1998, 0.6041, 0.5986], ["O", "2i", 0.3276, 0.7493, 0.1375], ["O", "2i", 0.3285, 0.9719, 0.8927], ["O", "2i", 0.4686, 0.1264, 0.3506], ["O", "2i", 0.4734, 0.6596, 0.4055], ["O", "2i", 0.4926, 0.4026, 0.1561]], "relaxed_in": "r²SCAN", "starting_structure": "a calculated one from the Materials Project"}, "values": {"host_band_gap_eV": 4.05, "stable_charges": null, "transition_levels": [{"charges": "+3/+2", "above_valence_band_eV": null, "below_conduction_band_eV": null}, {"charges": "+2/+1", "above_valence_band_eV": null, "below_conduction_band_eV": null}, {"charges": "+1/-1", "above_valence_band_eV": 1.76, "below_conduction_band_eV": 2.29}], "formation_energy_with_fermi_level_at_valence_band_top_eV": {"+3": null, "+2": null, "+1": null, "0": 3.66, "-1": 4.85}, "formation_energy_with_fermi_level_in_mid_gap_eV": 2.82, "growth_for_these_energies": {"favours_the_defect": "most", "chemical_potentials_from_elements_at_0_K_eV": {"N": -1.03, "O": -2.38}, "in_equilibrium_with": ["elemental Bi", "N₂ gas at 1000 K and 1 bar", "solid Sr₂V₃O₉ from the Materials Project"]}, "unpaired_electrons": {"+3": null, "+2": null, "+1": null, "-1": 0}}, "ground_state": {"method": "r²SCAN", "program": "our DFT code", "energy_above_hull_meV_per_atom": 0, "magnetic_order": "none"}, "notes_on_the_results": {"notes": ["Charges from +3 to −1 were calculated, in a supercell of 68 atoms whose images lie 9.7 Å apart. There, at one mean-value k-point, away from Γ, VASP relaxed 18 defect structures with PBEsol, and then, with r²SCAN, the best at each charge that the defect held. A relaxation stops, often at its first step in the second functional, once it is predicted to gain under 4 meV more in the first or 8 meV in the second, and that gain is counted. One that runs out of steps may have up to 50 meV left. The size correction (after Kumagai and Oba) uses a static permittivity of 12.8 to 20.0 by axis. Of three sites it is on the one that is lowest at a charge of −1, by 0.04 and 0.33 eV in PBEsol. Its other charges were started only there, and on another site its levels may differ. Of the eleven sites that O has, only three were calculated.", "Aligned by the mean electrostatic potential, HSE06's valence-band top lies 0.52 eV below r²SCAN's, and its conduction-band bottom 0.50 eV above r²SCAN's, whose gap is 3.03 eV with the supercell's settings. These values leave out spin–orbit coupling, which narrows the ground state's gap by 0.09 eV. Unless it is said below, a deep level stays put while those edges move, so its depth changes by that edge's shift.", "The formation energies and levels are from single points in our DFT code with r²SCAN, at the same k-point, on the structures that VASP relaxed: the perfect cell's and the defect's at charges of +3, +2, +1, 0 and −1. The elements' energies are our DFT code's too, as the chemical potentials are. The structures, the spins and the orbitals that decide which states count are VASP's. So are r²SCAN's own gap and band edges above.", "The level (+1/−1) takes more than one electron at once (negative U), and there the charge 0 lies 0.58 eV higher.", "At a charge of −1, it has 2 V at 1.78 Å, where O had 2 V at 1.80 Å. At a charge of +1, it has 1 O at 1.42 Å and 2 V at 1.87 to 1.91 Å, where O had 2 V at 1.80 Å, and lies 0.8 Å off the site. At a charge of +2, with one unpaired electron and 82% of the atoms' spin on one N and one O, it has 1 O at 1.31 Å and 2 V at 1.93 Å, where O had 2 V at 1.80 Å, and lies 0.8 Å off the site, and one V atom has moved 0.8 Å off its site. At a charge of +3, it has 1 O at 1.21 Å, where O had 2 V at 1.80 Å (of which 2 V are now 2.03 to 2.09 Å away), and lies 1.5 Å off the site, and 2 O atoms have moved 2.0 to 2.3 Å towards the defect's site.", "N₂ and O₂ are taken as no richer than at 1000 K and 1 bar, and all else is at 0 K. With the Fermi level near enough to the valence-band top its energy is below zero, so it would form until it had pushed the Fermi level back.", "With two or more holes, this defect may have a lower structure than the search found, since the atoms around it can then bond or move in more ways than were tried. So the values that this is likeliest to change aren't given, and the others are for the structures that were found.", "The remaining notes are on the crystal's structure and ground state.", "Without spin–orbit coupling, a wide gap in r²SCAN of an oxide of Bi is typically within about 10% of the measured edge of absorption."]}, "run_times": {"this_property": ["Our DFT code, r²SCAN single point (34 atoms, 24 k-points): 10 s on 16 vCPUs (AMD EPYC).", "Our DFT code, HSE06 single point with band energies (34 atoms, 12 k-points, bands at 2 k-points): 3.6 min on 16 vCPUs (AMD EPYC).", "Our DFT code, r²SCAN single point with band energies (34 atoms, 40 k-points, bands at 4 k-points): 15 s on 16 vCPUs (AMD EPYC).", "Our DFT code, r²SCAN DFPT Γ-point phonons, permittivity and Born charges with their ground state (34 atoms, 24 k-points, further k-points of its own for the field's response): 2.3 min on 16 vCPUs (Intel Xeon).", "pydefect, finite-size charge corrections, 19 runs: 2 to 3 s each on 4 vCPUs (AMD EPYC), summing to 51 s.", "Our DFT code, r²SCAN single point, 6 runs (68 atoms, 1 k-point): from 14 s to 2.8 min (spin-polarised, charged cell) on 4 vCPUs (Intel Xeon), summing to 6.7 min.", "Its runs, timed or not, include those on the perfect crystal, and any on an element, but not those behind its hull of competing phases."]}}